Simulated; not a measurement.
{"formula": "BaAcBS4", "space_group": "P2_1/m", "property": "band gap", "method": {"name": "HSE06, without phonons or spin–orbit coupling, but for the values that name the coupling", "program": "dft", "known_error": "In our tests on 150 semiconductors to which it gave 1 to 4 eV, HSE06 missed the measured gap by 0.3 eV on average, and was up to about 1 eV too narrow in ionic ones."}, "notes": ["HSE06's band edges were sought on its k-mesh, at points where the ground state's bands lie at or near their edges, and where its own levels pointed to a narrower gap. So a place that symmetry doesn't fix is usually taken from those bands, and is only rough.", "The change that spin–orbit coupling makes to the gap is from HSE06 made self-consistent with it.", "Coordinates of k are in the reciprocal axes of the conventional cell."], "values": {"band_gap_eV": 3.44, "gap_type": "indirect", "valence_top_at": "Γ", "conduction_bottom_at": "near k = (0.33, 0, 0)", "least_direct_gap_eV": 3.55, "least_direct_gap_at": "near k = (0.27, 0, 0.02)", "band_gap_with_spin_orbit_eV": 3.41, "least_direct_gap_with_spin_orbit_eV": 3.53}, "structure": {"cell": {"a": 6.27, "b": 6.53, "c": 8.736, "beta": 108.28}, "sites": [["Ba", "2e", 0.203, 0.25, 0.4242], ["Ac", "2e", 0.2798, 0.25, 0.9561], ["B", "2e", 0.6933, 0.25, 0.7912], ["S", "2e", 0.8425, 0.25, 0.0316], ["S", "2e", 0.8933, 0.25, 0.6594], ["S", "4f", 0.496, 0.5102, 0.2562]], "relaxed_in": "r²SCAN", "starting_structure": "a calculated one from the Alexandria database"}, "ground_state": {"method": "r²SCAN", "program": "dft", "energy_above_hull_meV_per_atom": 9, "band_gap_eV": 2.94, "band_gap_with_spin_orbit_eV": 2.91, "magnetic_order": "none"}, "run_times": {"this_property": ["HSE06 single point with band energies, 2 runs (14 atoms): 23 s (12 k-points, bands at 2 k-points) and 41 s (30 k-points, bands at 6 k-points) on 16 vCPUs (Intel Xeon).", "HSE06+SOC single point with band energies (14 atoms, 12 k-points, bands at 2 k-points): 6.2 min on 32 vCPUs (Intel Xeon).", "Together these used 3.6 vCPU-hours."]}}